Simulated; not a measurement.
{"formula": "Sr2Ag2TeSeF2", "space_group": "P4mm", "property": "elastic stiffness", "method": {"name": "r²SCAN, from the stresses under strains of about 1% with the atoms relaxed, at 0 K", "program": "dft", "known_error": "In our tests of r²SCAN on semiconductors and insulators without moments, the bulk modulus was typically 6% from the measured one (167 crystals), and the shear modulus 4%, mostly too high (57)."}, "notes": ["The constants are the independent ones, in Voigt's notation, with x along a and y in the plane of a and b.", "The first three moduli are a polycrystal's, as Hill's means of Reuss's and Voigt's bounds, and they give the sound speeds and the Debye temperature. The hydrostatic bulk modulus is a single crystal's, in the limit of zero pressure. The minimum conductivity is Cahill's estimate of what vibrations alone would carry in the same solid fully disordered, at high temperature, and isn't the crystal's.", "An elastically stable crystal can still have unstable vibrations.", "The values leave out spin–orbit coupling.", "The remaining notes are on the crystal's structure and ground state.", "r²SCAN puts Cu's and Ag's filled d levels too high, so such a compound's gap is typically 0.6 to 1.1 eV too narrow, and can close.", "With spin–orbit coupling a gap in r²SCAN is usually too narrow, so it needn't be nearer the real one than the gap without."], "structure": {"cell": {"a": 4.245, "c": 9.521}, "sites": [["Ag", "2c", 0.5, 0, 0], ["Sr", "1a", 0, 0, 0.3356], ["Sr", "1b", 0.5, 0.5, 0.6172], ["Te", "1a", 0, 0, 0.794], ["Se", "1b", 0.5, 0.5, 0.1902], ["F", "2c", 0.5, 0, 0.4791]], "relaxed_in": "r²SCAN", "starting_structure": "a calculated one from the Open Quantum Materials Database"}, "values": {"bulk_modulus_GPa": 55.2, "shear_modulus_GPa": 26.0, "young_modulus_GPa": 67.4, "poisson_ratio": 0.3, "elastically_stable": true, "elastic_constants_GPa": {"C11": 103, "C12": 30.5, "C13": 42.0, "C33": 67.0, "C44": 29.8, "C66": 22.7}, "density_g_per_cm3": 6.15, "hydrostatic_bulk_modulus_GPa": 54.5, "bulk_modulus_bounds_GPa": [54.5, 55.8], "shear_modulus_bounds_GPa": [25.0, 27.1], "universal_anisotropy_index": 0.44, "bulk_over_shear_modulus": 2.12, "young_moduli_along_x_y_z_GPa": [76.6, 76.6, 40.6], "linear_compressibilities_along_x_y_z_per_TPa": [4.6, 4.6, 9.15], "longitudinal_sound_speed_km_per_s": 3.82, "transverse_sound_speed_km_per_s": 2.06, "mean_sound_speed_km_per_s": 2.3, "debye_temperature_K": 246, "minimum_lattice_thermal_conductivity_W_per_m_K": 0.57}, "ground_state": {"method": "r²SCAN", "program": "dft", "energy_above_hull_meV_per_atom": 17, "magnetic_order": "none"}, "run_times": {"this_property": ["r²SCAN relaxation in a fixed cell for the elastic constants, 5 runs (8 atoms, 100 k-points): from 17 s to 38 s (both of those: 4 steps) on 4 vCPUs (AMD EPYC), summing to 2.4 min."]}}